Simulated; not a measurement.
{"formula": "Ni5Pt2Cu", "space_group": "I4/mmm", "property": "Bader charges", "method": {"name": "r²SCAN, with Bader's analysis of the density", "program": "our DFT code", "known_error": "In our tests on over 100 crystals, our DFT code's and VASP's mean charges of an element differed by 0.01 e in the median, and by about 0.3 e at most, in perchlorates, where our DFT code's match a calculation with all the electrons."}, "notes": ["Sites are numbered by element in the order of the structure's list, and are given only where an element's atoms differ by 0.05 e or more.", "A Bader charge is not an oxidation state: in a salt it's usually smaller, and in an alloy it also counts how the atoms share the space.", "Our own script averages the atoms' charges, and gives any maximum of the density on a bond between two like atoms of a non-metal or metalloid to those atoms.", "Electrons between the atoms, as in an electride, count as an atom's unless the density has a maximum there.", "The values leave out spin–orbit coupling.", "The remaining notes are on the crystal's structure and ground state.", "r²SCAN can give a metal moments that are too large, or that the real one lacks, and can choose the wrong order."], "structure": {"cell": {"a": 3.744, "c": 13.67}, "sites": [["Ni", "2a", 0, 0, 0], ["Ni", "8g", 0, 0.5, 0.1164], ["Pt", "4e", 0, 0, 0.2505], ["Cu", "2b", 0, 0, 0.5]], "relaxed_in": "r²SCAN", "starting_structure": "a calculated one from the Alexandria database"}, "values": {"mean_charges_e": {"Ni": 0.15, "Pt": -0.4, "Cu": 0.03}, "charges_of_unlike_sites_e": {"Ni1": -0.01, "Ni2": 0.19}, "mean_basin_volumes_Å3": {"Ni": 10.6, "Pt": 15.8, "Cu": 11.0}}, "ground_state": {"method": "r²SCAN", "program": "our DFT code", "energy_above_hull_meV_per_atom": 96, "magnetic_order": "ferromagnetic"}, "run_times": {"this_property": ["Our DFT code, r²SCAN single point with Bader charges (8 atoms, 1,024 k-points, spin-polarised): 4.1 min on 4 vCPUs (Intel Xeon)."]}}